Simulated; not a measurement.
{"material": "amorphous Hf₆₇Si₁₄Ba₁₃Al₆ oxide", "nominal_atomic_percent": {"Al": 2.11, "Ba": 4.58, "Hf": 23.59, "O": 64.79, "Si": 4.93}, "how_its_cells_were_made": "The learned potential PET-MAD-S 1.6 cooled 6 melts of about 100 atoms (starting temperature 4000 to 4500 K) at 89 to 99 K/ps, with its pressure corrected to DFT's, to 45% of their starting temperature, and then to 300 K in a few ps. VASP, in r²SCAN+rVV10 without spin, then relaxed each glass's atoms and volume at 0 K. Springs kept the hot anions from pairing. So fast a quench leaves more disorder than a real glass has, and the composition may really crystallise or unmix.", "cell": "Number 4 of 6. One cell's values scatter about the glass's.", "atoms_in_the_cell": {"Al": 2, "Ba": 5, "Hf": 24, "O": 66, "Si": 5}, "structure": {"method": "A learned potential's quench, last relaxed in r²SCAN+rVV10 by our DFT code.", "cubic_cell_side_angstrom": 11.241, "positions_angstrom": {"Al": [[5.83, 1.81, 10.2], [2.64, 5.87, 4.29]], "Ba": [[2.53, 5.71, 7.69], [5.45, 9.92, 8.57], [7.26, 4.11, 7.3], [7.2, 0.82, 5.23], [10.91, 10.48, 10.4]], "Hf": [[6.96, 2.4, 1.91], [5.46, 7.59, 0.35], [8.36, 8.91, 4.52], [5.31, 7.93, 4.08], [3.47, 1.67, 7.37], [10.41, 6.21, 9.56], [7.61, 5.05, 0.16], [2.6, 1.98, 10.37], [3.14, 4.73, 1.09], [4.62, 3.67, 4.46], [7.85, 5.26, 3.79], [10.69, 5.77, 5.75], [1.45, 7.27, 0.21], [0.48, 8.43, 3.93], [3.36, 9.84, 1.27], [2.99, 10.31, 4.58], [1.0, 10.98, 7.11], [10.07, 3.05, 10.85], [0.04, 5.11, 2.18], [3.84, 1.73, 2.14], [1.25, 2.99, 4.84], [9.43, 7.7, 1.42], [9.55, 8.77, 7.42], [0.38, 2.64, 8.1]], "O": [[1.79, 9.22, 0.23], [2.09, 5.28, 2.76], [5.61, 2.01, 3.38], [0.61, 2.17, 10.27], [7.6, 7.68, 7.36], [2.36, 3.09, 8.43], [4.39, 6.09, 4.28], [0.36, 4.07, 6.61], [8.93, 5.03, 5.45], [6.88, 0.55, 9.67], [0.42, 7.2, 2.13], [4.9, 5.36, 8.39], [6.45, 4.27, 4.83], [8.62, 2.37, 3.22], [0.14, 9.41, 7.94], [2.46, 2.79, 1.03], [7.89, 1.61, 7.55], [8.19, 10.53, 3.33], [10.45, 4.08, 9.12], [2.09, 9.23, 2.97], [4.35, 3.91, 2.43], [7.25, 7.13, 3.98], [1.17, 5.15, 0.47], [1.13, 6.67, 9.56], [7.44, 0.58, 1.28], [3.1, 0.45, 0.51], [2.88, 2.2, 3.9], [9.1, 7.9, 9.33], [10.66, 3.11, 1.66], [3.46, 6.78, 0.52], [2.78, 4.41, 5.29], [10.47, 6.53, 7.59], [1.05, 10.04, 5.2], [9.46, 5.95, 2.68], [7.08, 4.5, 2.06], [9.37, 1.45, 9.82], [10.0, 0.58, 1.8], [1.96, 0.5, 8.75], [1.31, 6.83, 4.98], [4.61, 9.29, 11.01], [6.4, 9.38, 4.92], [9.92, 8.75, 3.09], [3.33, 11.07, 6.49], [8.76, 10.39, 8.59], [8.89, 10.03, 6.01], [8.11, 3.08, 0.24], [4.38, 1.42, 9.22], [4.98, 8.41, 2.19], [8.9, 9.61, 0.87], [0.07, 4.52, 4.1], [3.76, 8.65, 5.11], [9.68, 5.18, 0.11], [6.2, 3.47, 9.7], [10.67, 7.64, 11.13], [10.77, 0.97, 7.48], [7.52, 7.04, 0.89], [3.93, 11.05, 2.93], [10.08, 7.81, 5.4], [3.66, 3.98, 10.4], [5.34, 2.04, 0.64], [6.37, 7.86, 9.73], [5.58, 5.54, 11.04], [4.8, 2.52, 6.22], [7.93, 5.72, 9.37], [11.18, 1.76, 3.92], [1.62, 1.77, 6.38]], "Si": [[7.64, 7.28, 8.92], [8.61, 10.89, 1.81], [8.3, 0.7, 8.82], [10.13, 1.95, 2.73], [5.03, 4.61, 9.77]]}}, "density": {"method": "The volume that VASP's r²SCAN+rVV10 gave after the learned potential's quench.", "known_error": "It was 4% from the measured density (root mean square) in 45 oxide glasses and dense films.", "g_per_cm3": 7.27}, "thermal_conductivity": {"method": "Calculated by the harmonic theory of Allen and Feldman, in r²SCAN+rVV10 without spin, by our plane-wave PAW DFT code. That relaxed the cell's atoms again at its volume, to 0.003 eV/Å, and found its force constants by perturbation theory, at 500 eV and Γ. They were interpolated to 4×4×4 wavevectors, with the long-ranged forces of the Born charges. A mode's diffusivity sums its couplings to the others by the heat flux, and we gave that sum's delta function a Gaussian's standard deviation of 1.1 meV, which is four spacings of the lower half of the modes. The modes have Bose–Einstein statistics, and the structure is frozen at every temperature. Anharmonicity, the long free paths of sound waves, any electrons' heat and a film's interfaces are left out.", "known_error": "It usually reads low, and it failed its check on films. For about 55 bulk oxide glasses at room temperature, it gave a median 0.8 of the measured value, and 0.65 to 1.1 for eight in ten. About a quarter of those were measured as diffusivities, which we multiplied by our own heat capacities. For 19 oxide and nitride films the median was 0.8 too, but that range was 0.5 to 1.6, and it predicted the changes between one laboratory's films no better than assuming none. In–Zn and In–Ga–Zn oxides read 0.45 to 0.75, and no oxide of Hf or Zr could be checked. Other temperatures are nearly unchecked, and the cold values can be much lower still, as Si₃N₄'s was at 100 K.", "at_300_k_w_per_m_k": 0.649, "along_x_y_and_z_at_300_k_w_per_m_k": [0.664, 0.639, 0.643], "by_temperature_w_per_m_k": {"100 K": 0.335, "150 K": 0.45, "200 K": 0.537, "250 K": 0.602, "300 K": 0.649, "400 K": 0.709, "500 K": 0.743, "600 K": 0.763}}, "dielectric_response": {"method": "Perturbation theory in r²SCAN+rVV10 by our DFT code, on a shifted 2×2×2 mesh, with the ions' part from the harmonic modes at Γ. One soft mode can dominate that part in a cell.", "known_error": "These weren't themselves checked against measurements. In 356 oxide cells both constants were a median 2% above those of a method in VASP, whose static constant erred by about 25% against measured oxides. That one was 1.6 to 1.8 times too high for five of nine films with much La or Zr, and only 0.4 to 0.6 of the four highest measured constants, those of Nb₂O₅, SrTa₂O₆, LaLuO₃ and a bismuth borate.", "electronic_dielectric_constant": 3.65, "static_dielectric_constant": 15.0, "mean_born_charges_e": {"Al": 2.85, "Ba": 2.8, "Hf": 4.74, "O": -2.28, "Si": 3.36}}, "run_times": ["r²SCAN+rVV10 relaxation, perturbation theory with a field and Allen–Feldman sums in our DFT code (102 atoms): 742 s on 16 vCPUs (AMD EPYC)."]}